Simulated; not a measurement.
{"series": "one dangling bond's passivants (at H161, a dangling bond on N, backed by three Ga) in a stack of Si₃N₄ on the polar faces of GaN, by the passivant", "what_changes": "the passivant", "about": "These values are gathered from the members' own records, and the series may have further members that aren't given here. A pair of members is compared in the methods that have both. The methods disagree on it if two put it in opposite orders, each by more than any stated margin, and it's otherwise too close to tell if one is within that margin. Signs are counted likewise. A percentage is null where the mean size is within the margin. Agreement between methods doesn't show that they're right.", "quantities": [{"quantity": "the binding energy against the free atoms or radicals, in eV, with the Fermi level at mid-gap in GaN", "methods_and_checks": ["Plane-wave PAW DFT, with waves that fade out about a cutoff of 510 eV and end at 561, the one k-point (¼, ¼, ¼) and 0.01 eV of Gaussian smearing. The meta-GGA r²SCAN and the screened hybrid HSE06 each relaxed all the atoms, at a fixed lattice. The learned potential PET-MAD proposed the forms. Each defect is in its lowest held charge, and a group such as OH is whole unless a note says otherwise. A layer's band edges are calculated apart, in the same functional on a k-mesh, and lined up by the potential at its inner atoms. They are the bulk material's, and lack a thin layer's confinement, though a monolayer's are those of the lone sheet. A crystal's have r²SCAN's shift from spin–orbit coupling, which nothing else has, and a glass's lie in the tails of its bands. Against 10 measured activation energies of H₂'s reaction with dangling bonds and of the H's loss, with zero-point terms, HSE06 was 0.35 eV off on average (16% of their size). That missed our marks, but beat predicting no change between like cases. The others' mean misses were: HISS 0.36 eV (17%), r²SCAN 0.39 eV (18%). At the Si and Ge of a channel, its barriers counted from H₂ in the gas were on average 0.33 eV too low (21%), and its energies to free an H atom 0.48 eV too high (18%). Some of the measured barriers count from H₂ dissolved in the oxide, which could move that first error by 0.1 eV (6%) either way. Those are all in Si, SiGe, SiC or SiO₂, and no other material's, passivant's or step's energy was checked. r²SCAN's anharmonic X–H stretches were on average 2.6% from 12 measured ones, some of them on free surfaces. That failed our check, as it did no better between like cases than predicting no change. Against 10 measured levels of dangling bonds at Si and SiC under SiO₂, HSE06 was 0.58 eV off on average (28% of the gap). That failed our check, as it did no better between like cases than predicting no change. On Si its +1/0 levels were on average 0.31 eV too low (28%), and its 0/−1 levels 0.13 eV too high (12%). On SiC those of a C adatom over a second-layer C, which may not be the measured centre, were 2.01 eV too high (62%). On the hollow site, which was tried afterwards, its +1/0 level was 0.43 eV too low (13%), and its 0/−1 level 0.92 eV too high (28%). Against 46 measured levels of main-group defects in bulk crystals, placed in the middle of such stacks' channels, HSE06 gave a value for 43, and was 0.13 eV off on average (7% of the gap). That missed our marks, but beat predicting no change between like cases. Against 24 measured levels of transition metals placed likewise, HSE06 was 0.18 eV off on average (13% of the gap). That passed our check. Against 9 measured levels in insulators, which are less surely assigned, HSE06 gave a value for 7, and was 0.54 eV off on average (8% of the insulator's calculated gap), mostly too low. That missed our marks, but beat predicting no change between like cases. Against 36 measured valence offsets at insulators, HSE06 was 0.73 eV off on average (36% of their size), mostly too low. That missed our marks, but beat predicting no change between like cases. HSE06's isotropic hyperfine couplings were a median of 22% from 9 measured ones. That missed our marks, but beat predicting no change between like cases. For Si₃N₄ on the polar faces of GaN, the HSE06 barrier for holes from amorphous Si₃N₄ into GaN, at its (0001) face, is 0.10 eV (23%) over the median of 4 laboratories' measurements, which span 1.6 eV. For Si₃N₄ on the polar faces of GaN, the HSE06 barrier for holes from GaN into amorphous Si₃N₄, at its (000-1) face, is 0.51 eV (11% of the latter layer's calculated gap) under the median of 2 laboratories' measurements. At the nitride's K centre (a dangling bond on Si with three N behind it), HSE06 had the neutral's spin on that Si, as measured, at 6 of 6 sites, and the measured negative U at 2 of 6 sites (with no value at 1). The mean of its two levels was 1.22 eV too low (27% of the gap). This is no independent check. "], "members": [{"member": "F", "note": "At mid-gap HSE06 has the charge −1 when bare, and −2 with the passivant. The stack was built round an H atom at this site, so a larger passivant may have less room than one that was there as the insulator grew. In HSE06's charge −1 the passivant has left the defect's own atoms, and bonds to Si204. In HSE06's charge −2 the passivant has left the defect's own atoms, and bonds to Si204. Bare: In HSE06's charge +1 and −1 every held start rebonded, so that the defect left the site at which it was made, or spread into the glass. A level to a charge that stayed includes that rearrangement, which needn't be undone when the carrier returns. Bare: In r²SCAN charge 0 lies 0.51 eV lower, by its relaxation alone, once the defect has moved to a site nearby, which isn't counted here. Bare: In HSE06's charge +1 the defect's rebonding has left Si222 short of a bond, about 4 Å away and 3.0 Å into the amorphous Si₃N₄ from interface 2, the N face, (000-1), of GaN under Si₃N₄. A carrier on such an atom counts as staying at the defect, but the place given and the model of the images don't follow it there. Bare: In HSE06's charge +1 the stack's own anions have bonded to each other (N173–N237), which takes two holes. A level that makes such a bond may be the stack's own, and the search reaches it beside only some defects. With the passivant: In HSE06's charge −1 and −2 every held start rebonded, so that the defect left the site at which it was made, or spread into the glass. With the passivant: In r²SCAN charge 0 is the lowest in part of the gap, by its relaxation alone, once the defect has moved to a site nearby, which isn't counted here. With the passivant: In charge −1 the atoms ended in different forms in HSE06 and r²SCAN, so part of their difference is one of structure. ", "HSE06": 4.45, "HISS": 4.75, "r²SCAN": 4.83}, {"member": "H", "note": "At mid-gap HSE06 has the charge −1 when bare, and 0 with the passivant. At the valence edge the capped site is only metastable, as HSE06 puts it 1.34 eV over the bare defect and a separate proton. The energies given are the capped site's, and no form with the H as a proton beside the bare defect is counted. Bare: In HSE06's charge +1 and −1 every held start rebonded, so that the defect left the site at which it was made, or spread into the glass. A level to a charge that stayed includes that rearrangement, which needn't be undone when the carrier returns. Bare: In r²SCAN charge 0 lies 0.51 eV lower, by its relaxation alone, once the defect has moved to a site nearby, which isn't counted here. Bare: In HSE06's charge +1 the defect's rebonding has left Si222 short of a bond, about 4 Å away and 3.0 Å into the amorphous Si₃N₄ from interface 2, the N face, (000-1), of GaN under Si₃N₄. A carrier on such an atom counts as staying at the defect, but the place given and the model of the images don't follow it there. Bare: In HSE06's charge +1 the stack's own anions have bonded to each other (N173–N237), which takes two holes. A level that makes such a bond may be the stack's own, and the search reaches it beside only some defects.", "HSE06": 3.51, "HISS": 3.64, "r²SCAN": 3.36}], "agreement": {"margin": 0.05, "all methods": {"on_each_member's_sign": {"agree": 2, "disagree": 0}, "on_each_pair's_order": {"agree": 1, "disagree": 0}}, "HISS against HSE06": {"on_each_member's_sign": {"agree": 2, "disagree": 0}, "on_each_pair's_order": {"agree": 1, "disagree": 0}, "mean_difference": 0.215, "mean_absolute_difference_as_percent_of_the_mean_size": 5.4, "mean_absolute_difference_in_changes_between_members_as_percent_of_their_mean_size": 18.1}, "r²SCAN against HSE06": {"on_each_member's_sign": {"agree": 2, "disagree": 0}, "on_each_pair's_order": {"agree": 1, "disagree": 0}, "mean_difference": 0.115, "mean_absolute_difference_as_percent_of_the_mean_size": 6.7, "mean_absolute_difference_in_changes_between_members_as_percent_of_their_mean_size": 56.4}}}, {"quantity": "the energy that passivation takes up, in eV, with atoms exchanged with their elements and the Fermi level at mid-gap in GaN", "methods_and_checks": ["Plane-wave PAW DFT, with waves that fade out about a cutoff of 510 eV and end at 561, the one k-point (¼, ¼, ¼) and 0.01 eV of Gaussian smearing. The meta-GGA r²SCAN and the screened hybrid HSE06 each relaxed all the atoms, at a fixed lattice. The learned potential PET-MAD proposed the forms. Each defect is in its lowest held charge, and a group such as OH is whole unless a note says otherwise. A layer's band edges are calculated apart, in the same functional on a k-mesh, and lined up by the potential at its inner atoms. They are the bulk material's, and lack a thin layer's confinement, though a monolayer's are those of the lone sheet. A crystal's have r²SCAN's shift from spin–orbit coupling, which nothing else has, and a glass's lie in the tails of its bands. Against 10 measured activation energies of H₂'s reaction with dangling bonds and of the H's loss, with zero-point terms, HSE06 was 0.35 eV off on average (16% of their size). That missed our marks, but beat predicting no change between like cases. The others' mean misses were: HISS 0.36 eV (17%), r²SCAN 0.39 eV (18%). At the Si and Ge of a channel, its barriers counted from H₂ in the gas were on average 0.33 eV too low (21%), and its energies to free an H atom 0.48 eV too high (18%). Some of the measured barriers count from H₂ dissolved in the oxide, which could move that first error by 0.1 eV (6%) either way. Those are all in Si, SiGe, SiC or SiO₂, and no other material's, passivant's or step's energy was checked. r²SCAN's anharmonic X–H stretches were on average 2.6% from 12 measured ones, some of them on free surfaces. That failed our check, as it did no better between like cases than predicting no change. Against 10 measured levels of dangling bonds at Si and SiC under SiO₂, HSE06 was 0.58 eV off on average (28% of the gap). That failed our check, as it did no better between like cases than predicting no change. On Si its +1/0 levels were on average 0.31 eV too low (28%), and its 0/−1 levels 0.13 eV too high (12%). On SiC those of a C adatom over a second-layer C, which may not be the measured centre, were 2.01 eV too high (62%). On the hollow site, which was tried afterwards, its +1/0 level was 0.43 eV too low (13%), and its 0/−1 level 0.92 eV too high (28%). Against 46 measured levels of main-group defects in bulk crystals, placed in the middle of such stacks' channels, HSE06 gave a value for 43, and was 0.13 eV off on average (7% of the gap). That missed our marks, but beat predicting no change between like cases. Against 24 measured levels of transition metals placed likewise, HSE06 was 0.18 eV off on average (13% of the gap). That passed our check. Against 9 measured levels in insulators, which are less surely assigned, HSE06 gave a value for 7, and was 0.54 eV off on average (8% of the insulator's calculated gap), mostly too low. That missed our marks, but beat predicting no change between like cases. Against 36 measured valence offsets at insulators, HSE06 was 0.73 eV off on average (36% of their size), mostly too low. That missed our marks, but beat predicting no change between like cases. HSE06's isotropic hyperfine couplings were a median of 22% from 9 measured ones. That missed our marks, but beat predicting no change between like cases. For Si₃N₄ on the polar faces of GaN, the HSE06 barrier for holes from amorphous Si₃N₄ into GaN, at its (0001) face, is 0.10 eV (23%) over the median of 4 laboratories' measurements, which span 1.6 eV. For Si₃N₄ on the polar faces of GaN, the HSE06 barrier for holes from GaN into amorphous Si₃N₄, at its (000-1) face, is 0.51 eV (11% of the latter layer's calculated gap) under the median of 2 laboratories' measurements. At the nitride's K centre (a dangling bond on Si with three N behind it), HSE06 had the neutral's spin on that Si, as measured, at 6 of 6 sites, and the measured negative U at 2 of 6 sites (with no value at 1). The mean of its two levels was 1.22 eV too low (27% of the gap). This is no independent check. "], "members": [{"member": "F", "note": "At mid-gap HSE06 has the charge −1 when bare, and −2 with the passivant. The stack was built round an H atom at this site, so a larger passivant may have less room than one that was there as the insulator grew. In HSE06's charge −1 the passivant has left the defect's own atoms, and bonds to Si204. In HSE06's charge −2 the passivant has left the defect's own atoms, and bonds to Si204. Bare: In HSE06's charge +1 and −1 every held start rebonded, so that the defect left the site at which it was made, or spread into the glass. A level to a charge that stayed includes that rearrangement, which needn't be undone when the carrier returns. Bare: In r²SCAN charge 0 lies 0.51 eV lower, by its relaxation alone, once the defect has moved to a site nearby, which isn't counted here. Bare: In HSE06's charge +1 the defect's rebonding has left Si222 short of a bond, about 4 Å away and 3.0 Å into the amorphous Si₃N₄ from interface 2, the N face, (000-1), of GaN under Si₃N₄. A carrier on such an atom counts as staying at the defect, but the place given and the model of the images don't follow it there. Bare: In HSE06's charge +1 the stack's own anions have bonded to each other (N173–N237), which takes two holes. A level that makes such a bond may be the stack's own, and the search reaches it beside only some defects. With the passivant: In HSE06's charge −1 and −2 every held start rebonded, so that the defect left the site at which it was made, or spread into the glass. With the passivant: In r²SCAN charge 0 is the lowest in part of the gap, by its relaxation alone, once the defect has moved to a site nearby, which isn't counted here. With the passivant: In charge −1 the atoms ended in different forms in HSE06 and r²SCAN, so part of their difference is one of structure. ", "HSE06": -3.67, "HISS": -4.1, "r²SCAN": -3.98}, {"member": "H", "note": "At mid-gap HSE06 has the charge −1 when bare, and 0 with the passivant. At the valence edge the capped site is only metastable, as HSE06 puts it 1.34 eV over the bare defect and a separate proton. The energies given are the capped site's, and no form with the H as a proton beside the bare defect is counted. Bare: In HSE06's charge +1 and −1 every held start rebonded, so that the defect left the site at which it was made, or spread into the glass. A level to a charge that stayed includes that rearrangement, which needn't be undone when the carrier returns. Bare: In r²SCAN charge 0 lies 0.51 eV lower, by its relaxation alone, once the defect has moved to a site nearby, which isn't counted here. Bare: In HSE06's charge +1 the defect's rebonding has left Si222 short of a bond, about 4 Å away and 3.0 Å into the amorphous Si₃N₄ from interface 2, the N face, (000-1), of GaN under Si₃N₄. A carrier on such an atom counts as staying at the defect, but the place given and the model of the images don't follow it there. Bare: In HSE06's charge +1 the stack's own anions have bonded to each other (N173–N237), which takes two holes. A level that makes such a bond may be the stack's own, and the search reaches it beside only some defects.", "HSE06": -1.24, "HISS": -1.38, "r²SCAN": -1.02}, {"member": "O in place of the N", "note": "At mid-gap HSE06 has the charge −1 when bare, and 0 with the passivant. Bare: In HSE06's charge +1 and −1 every held start rebonded, so that the defect left the site at which it was made, or spread into the glass. A level to a charge that stayed includes that rearrangement, which needn't be undone when the carrier returns. Bare: In r²SCAN charge 0 lies 0.51 eV lower, by its relaxation alone, once the defect has moved to a site nearby, which isn't counted here. Bare: In HSE06's charge +1 the defect's rebonding has left Si222 short of a bond, about 4 Å away and 3.0 Å into the amorphous Si₃N₄ from interface 2, the N face, (000-1), of GaN under Si₃N₄. A carrier on such an atom counts as staying at the defect, but the place given and the model of the images don't follow it there. Bare: In HSE06's charge +1 the stack's own anions have bonded to each other (N173–N237), which takes two holes. A level that makes such a bond may be the stack's own, and the search reaches it beside only some defects.", "HSE06": -3.6, "HISS": -3.72, "r²SCAN": -3.47}, {"member": "S in place of the N", "note": "At mid-gap HSE06 has the charge −1 when bare, and 0 with the passivant. Bare: In HSE06's charge +1 and −1 every held start rebonded, so that the defect left the site at which it was made, or spread into the glass. A level to a charge that stayed includes that rearrangement, which needn't be undone when the carrier returns. Bare: In r²SCAN charge 0 lies 0.51 eV lower, by its relaxation alone, once the defect has moved to a site nearby, which isn't counted here. Bare: In HSE06's charge +1 the defect's rebonding has left Si222 short of a bond, about 4 Å away and 3.0 Å into the amorphous Si₃N₄ from interface 2, the N face, (000-1), of GaN under Si₃N₄. A carrier on such an atom counts as staying at the defect, but the place given and the model of the images don't follow it there. Bare: In HSE06's charge +1 the stack's own anions have bonded to each other (N173–N237), which takes two holes. A level that makes such a bond may be the stack's own, and the search reaches it beside only some defects. ", "HSE06": -0.57, "HISS": -0.72, "r²SCAN": -0.27}], "agreement": {"margin": 0.05, "all methods": {"on_each_member's_sign": {"agree": 4, "disagree": 0}, "on_each_pair's_order": {"agree": 6, "disagree": 0}}, "HISS against HSE06": {"on_each_member's_sign": {"agree": 4, "disagree": 0}, "on_each_pair's_order": {"agree": 6, "disagree": 0}, "mean_difference": -0.21, "mean_absolute_difference_as_percent_of_the_mean_size": 9.3, "mean_absolute_difference_in_changes_between_members_as_percent_of_their_mean_size": 8.1}, "r²SCAN against HSE06": {"on_each_member's_sign": {"agree": 4, "disagree": 0}, "on_each_pair's_order": {"agree": 6, "disagree": 0}, "mean_difference": 0.085, "mean_absolute_difference_as_percent_of_the_mean_size": 10.6, "mean_absolute_difference_in_changes_between_members_as_percent_of_their_mean_size": 16.5}}}]}